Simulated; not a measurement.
{"formula": "CaHfBi", "space_group": "P4/nmm", "property": "plasma frequency and Fermi velocity", "method": {"name": "r²SCAN+rVV10", "program": "The DFT code and BoltzTraP2 26.3.1", "known_error": "In our tests on 28 metals, its plasma frequencies missed the measured ones by 13% in the median and were mostly too high, most of all in the magnets Fe and FeSn, at 1.7 and 2.6 times the measured."}, "notes": ["BoltzTraP2 interpolated the bands from 312 irreducible k-points. The sums over the Fermi surface are at 300 K, without spin–orbit coupling. The plasma frequency is Drude's, unscreened. All electrons are taken to have one mean free path λ, which isn't calculated. Correlations that make electrons heavier are left out."], "values": {"plasma_frequency_eV": 2.78, "rms_fermi_velocity_1e5_m_per_s": 5.34, "resistivity_times_mean_free_path_1e-16_ohm_m2": 34.4, "lowest_plasma_frequency_eV": 0.74, "highest_plasma_frequency_eV": 3.37, "resistivity_times_mean_free_path_along_best_axis_1e-16_ohm_m2": 23.4, "resistivity_times_mean_free_path_along_worst_axis_1e-16_ohm_m2": 547}, "structure": {"origin_choice": 2, "cell": {"a": 4.378, "c": 8.439}, "sites": [["Ca", "2c", 0.25, 0.25, 0.3397], ["Hf", "2a", 0.75, 0.25, 0], ["Bi", "2c", 0.25, 0.25, 0.7362]], "relaxed_in": "r²SCAN+rVV10", "starting_structure": "a calculated one from the Alexandria database"}, "ground_state": {"method": "r²SCAN+rVV10", "program": "dft", "energy_above_hull_meV_per_atom": 73, "magnetic_order": "none"}, "notes_on_the_results": {"notes": ["The plasma frequency is 3.37 eV in the ab plane and 0.74 along c, with a root mean square of 2.78. On their own k-mesh, these sums have 0.28 states per eV and atom at the Fermi level.", "The resistivity times λ is 23.4 × 10⁻¹⁶ Ω m² in the ab plane and 547 along c, with a harmonic mean of 34.4."]}, "run_times": {"this_property": ["r²SCAN+rVV10 single point with band energies, 2 runs (6 atoms, 294 k-points): 13 s (bands at 60 k-points) and 13 s (bands at 126 k-points) on 4 vCPUs (AMD EPYC).", "r²SCAN+rVV10 single point with band energies, 3 runs (6 atoms, 294 k-points): from 7 s (bands at 312 k-points) to 12 s (bands at 320 k-points) on 16 vCPUs (AMD EPYC), summing to 30 s.", "BoltzTraP2, band interpolation and Boltzmann transport, 3 runs (6 atoms): from 3 s (3 bands, 126 irreducible k-points) to 4 s (3 bands, 312 irreducible k-points) on 4 vCPUs (AMD EPYC), summing to 11 s.", "Together these used 10 vCPU-minutes."]}}